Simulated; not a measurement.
{"material": "amorphous Ge₃₄As₂₀Se₄₆", "family": "infrared chalcogenide glasses", "design": {"base": "Se", "second": "As", "second_percent": 20, "third": "Ge", "third_percent": 34, "fourth": null, "fourth_percent": 0}, "nominal_atomic_percent": {"As": 20.0, "Ge": 34.0, "Se": 46.0}, "method": "One cell of this glass, which learned potentials quenched from the melt and DFT then relaxed. One cell's values scatter about the glass's. The melts were cooled under a load, which was chosen to bring six trial glasses near their measured densities. So fast a quench leaves more disorder than a real glass has, and the composition may really crystallise or unmix. VASP then calculated the cells in r²SCAN+rVV10 at one k-point, without spin. A cell counts as relaxed if no force is over 0.15 eV/Å. A learned potential proposes how the ions follow a strain or a field, and directions in which it slides are pinned. That can leave one cell's modulus a fifth too high. The moduli are Voigt's averages, an upper bound. Neighbours are counted within 0.4 Å of the sum of their covalent radii but not across four-membered rings, and their means are over the atoms. The mean bond length averages each kind of bond's median. The formation energy is from the elements' crystals and molecules, whose runs had their own cutoff and k-meshes, with no correction. The electrons' responses are plain r²SCAN's. The spectrum is of independent electrons on a finer mesh, with the empty bands raised by HSE06's shift. Tauc's line is fitted where α is 100,000 to 400,000 per cm. The index is at 1550 nm, from that spectrum alone. The index leaves out the defects' absorption, below the Tauc gap or under 0.25 eV in r²SCAN. A nearly gapless cell's index can be a fifth from the others'.", "check_against_measurements": {"summary": "Against measurements on chalcogenide films and glasses, this method's mean error, and its root-mean-square error in a change, were: density 3% low and 4% (32 cases, and 1 with no value); Young's modulus 14% low and 20% (32 cases); index 7% high and 11% (18 cases); dielectric constant κ 4% high and 24% (8 cases, and 2 with no value); Tauc gap 22% low and 29% (27 cases). Over amorphous materials of all sorts, they were 1% high and 2% for 50 bond lengths, and 1% high and 13% for 53 coordination numbers. Between like materials the Tauc gap did no better than predicting no change. There were too few cases to judge dielectric constant κ. No formation energy or thermal conductivity was compared.", "properties": {"density": {"bar": "met", "least_change_taken_as_resolved": "10%"}, "Young's modulus": {"bar": "missed, with an error in a change of 20%, against a bar of 13% and 44% for predicting no change", "least_change_taken_as_resolved": "22%"}, "refractive index": {"bar": "missed, with an error in a change of 11%, against a bar of 3.5% and 22% for predicting no change", "least_change_taken_as_resolved": "13%"}, "mean bond length": {"bar": "missed, with an error in a change of 2.7% among films, against a bar of 2% and 22% for predicting no change", "least_change_taken_as_resolved": "4%"}, "mean coordination number": {"bar": "missed, with an error in a change of 13% (15% among films), against a bar of 10% and 69% for predicting no change", "least_change_taken_as_resolved": "17%"}}, "failed": {"Tauc gap, between like materials": "an error in a change of 29%, against a bar of 9% and 24% for predicting no change"}}, "atoms_in_the_cell": {"As": 20, "Ge": 34, "Se": 46}, "density_g_per_cm3": 4.548, "youngs_modulus_gpa": 26.947, "mean_coordination": 2.86, "mean_bond_length_angstrom": 2.43, "formation_energy_ev_per_atom": -0.108, "static_dielectric_constant": 13.033, "refractive_index": 3.053, "tauc_gap_ev": 1.259, "bulk_modulus_gpa": 17.326, "shear_modulus_gpa": 10.859, "electronic_dielectric_constant": 8.661, "hse06_gap_between_levels_at_gamma_ev": 1.257, "failures": [], "structure_from_the_learned_potential": {"cubic_cell_side_angstrom": 14.066, "positions_angstrom": {"As": [[7.331, 4.827, 11.409], [11.978, 1.572, 10.881], [11.199, 13.691, 6.068], [4.46, 0.337, 13.678], [11.52, 7.925, 10.304], [11.074, 7.543, 6.407], [11.952, 11.587, 11.262], [10.816, 10.287, 3.936], [12.53, 13.463, 9.798], [12.068, 11.341, 5.877], [6.512, 2.086, 5.208], [10.098, 10.637, 8.177], [0.993, 12.399, 13.888], [10.33, 6.567, 8.569], [1.184, 2.305, 12.693], [1.312, 5.996, 0.299], [8.105, 7.473, 9.224], [7.949, 1.128, 3.482], [12.196, 10.094, 9.278], [8.777, 3.588, 9.894]], "Ge": [[8.207, 8.148, 13.074], [2.746, 5.287, 7.7], [13.835, 11.457, 4.098], [8.026, 9.999, 9.523], [9.718, 6.692, 2.747], [5.722, 13.876, 5.729], [1.562, 1.692, 8.958], [11.928, 5.571, 5.24], [0.848, 8.059, 11.456], [9.038, 7.178, 5.092], [6.882, 1.954, 9.062], [3.88, 8.155, 0.982], [0.127, 10.987, 12.062], [1.117, 7.776, 5.029], [3.491, 1.854, 7.464], [13.038, 1.384, 13.105], [7.24, 9.887, 2.685], [5.417, 10.507, 13.208], [9.814, 2.685, 3.425], [9.235, 4.475, 1.798], [1.985, 2.767, 0.883], [6.912, 7.532, 7.128], [13.117, 3.911, 8.471], [2.21, 0.119, 12.604], [9.524, 1.631, 11.149], [10.508, 13.049, 8.412], [2.236, 13.675, 4.9], [12.312, 2.682, 0.988], [13.845, 2.486, 5.229], [8.066, 12.238, 12.499], [4.493, 7.968, 7.292], [2.123, 10.499, 6.578], [7.048, 3.119, 13.171], [9.085, 13.427, 4.797]], "Se": [[5.891, 8.146, 12.787], [1.193, 3.875, 9.785], [4.795, 3.738, 7.84], [12.095, 6.412, 2.999], [1.922, 10.192, 4.186], [4.281, 12.758, 4.174], [7.798, 9.138, 5.555], [13.61, 1.503, 7.627], [6.906, 11.49, 0.685], [4.895, 2.339, 12.438], [13.473, 8.938, 13.114], [1.61, 7.77, 1.885], [5.345, 8.429, 2.868], [0.699, 8.822, 7.287], [9.177, 8.584, 1.271], [0.139, 3.465, 2.267], [12.722, 10.18, 2.445], [4.341, 10.346, 7.338], [13.576, 6.724, 9.973], [9.731, 12.142, 2.894], [1.673, 10.066, 10.495], [3.303, 10.381, 0.079], [1.302, 12.722, 6.907], [2.543, 6.712, 12.392], [3.707, 6.948, 9.253], [10.906, 4.363, 0.104], [2.551, 1.989, 5.204], [8.578, 1.283, 13.315], [11.26, 1.133, 2.4], [0.03, 4.919, 6.135], [3.462, 6.856, 5.452], [9.183, 9.946, 11.828], [4.688, 13.92, 7.854], [2.081, 13.773, 10.241], [8.629, 13.879, 9.768], [12.853, 13.325, 0.069], [3.47, 1.092, 1.694], [9.144, 6.1, 12.376], [5.825, 11.905, 11.391], [7.516, 5.554, 5.931], [3.263, 4.752, 0.949], [10.828, 3.434, 5.508], [6.94, 4.148, 1.274], [0.537, 13.582, 3.274], [8.12, 1.972, 6.935], [7.442, 12.305, 6.105]]}}, "structure_relaxed_by_dft": {"cubic_cell_side_angstrom": 14.053, "positions_angstrom": {"As": [[7.268, 4.864, 11.325], [11.946, 1.556, 10.901], [11.196, 13.64, 6.072], [4.516, 0.301, 13.66], [11.507, 7.904, 10.261], [11.2, 7.552, 6.353], [11.891, 11.579, 11.322], [10.741, 10.308, 3.883], [12.526, 13.431, 9.843], [12.019, 11.282, 5.865], [6.449, 2.089, 5.166], [10.042, 10.617, 8.211], [1.002, 12.272, 13.945], [10.355, 6.566, 8.485], [1.205, 2.22, 12.727], [1.295, 6.051, 0.291], [8.147, 7.453, 9.221], [7.937, 1.156, 3.466], [12.182, 10.119, 9.285], [8.734, 3.617, 9.86]], "Ge": [[8.208, 8.122, 13.088], [2.729, 5.376, 7.784], [13.785, 11.421, 4.061], [7.977, 9.963, 9.631], [9.726, 6.675, 2.705], [5.672, 13.859, 5.674], [1.531, 1.662, 9.001], [12.008, 5.551, 5.187], [0.859, 8.006, 11.355], [9.143, 7.147, 5.062], [6.851, 1.948, 9.041], [3.969, 8.048, 1.093], [0.093, 10.938, 12.072], [1.071, 7.754, 5.028], [3.442, 1.839, 7.493], [13.036, 1.334, 13.144], [7.144, 9.977, 2.914], [5.43, 10.539, 13.196], [9.81, 2.734, 3.429], [9.217, 4.472, 1.757], [2.032, 2.778, 0.895], [6.959, 7.53, 7.113], [13.072, 3.897, 8.514], [2.217, 0.035, 12.654], [9.479, 1.631, 11.108], [10.494, 13.019, 8.438], [2.179, 13.658, 4.878], [12.342, 2.698, 1.007], [13.816, 2.402, 5.248], [8.128, 12.257, 12.584], [4.537, 7.962, 7.233], [2.141, 10.486, 6.529], [6.998, 3.142, 13.092], [9.077, 13.446, 4.799]], "Se": [[5.927, 8.207, 12.64], [1.119, 3.829, 9.86], [4.744, 3.742, 7.858], [12.125, 6.326, 2.921], [1.895, 10.153, 4.143], [4.214, 12.709, 4.16], [7.941, 9.124, 5.543], [13.577, 1.454, 7.665], [6.94, 11.494, 0.693], [4.865, 2.311, 12.365], [13.409, 8.817, 12.999], [1.554, 7.818, 1.851], [5.101, 8.835, 3.162], [0.74, 8.82, 7.312], [9.067, 8.585, 1.329], [0.192, 3.493, 2.272], [12.65, 10.139, 2.414], [4.405, 10.337, 7.182], [13.575, 6.716, 9.805], [9.755, 12.226, 2.862], [1.639, 10.078, 10.458], [3.315, 10.292, 0.035], [1.284, 12.697, 6.896], [2.539, 6.673, 12.321], [3.834, 7.036, 9.275], [10.901, 4.323, 0.069], [2.487, 1.99, 5.221], [8.52, 1.304, 13.275], [11.271, 1.17, 2.438], [0.085, 4.835, 6.108], [3.426, 6.756, 5.49], [9.252, 9.887, 11.873], [4.706, 13.917, 7.843], [2.093, 13.716, 10.265], [8.555, 13.891, 9.701], [12.847, 13.26, 0.129], [3.569, 1.147, 1.69], [9.114, 6.078, 12.323], [5.888, 12.035, 11.43], [7.623, 5.541, 5.952], [3.287, 4.78, 0.867], [10.778, 3.489, 5.528], [6.908, 4.172, 1.217], [0.514, 13.563, 3.217], [8.079, 1.947, 6.883], [7.392, 12.274, 6.013]]}}, "run_times": ["melt and quench on a learned NEP in LAMMPS, and an anneal on PET-MAD-S 1.6, 6 runs (100 atoms): 1,429 to 3,003 s each on 4 vCPUs (AMD EPYC).", "r²SCAN+rVV10 relaxation in VASP, 6 runs (100 atoms): 428 to 1,468 s each on 16 vCPUs (AMD EPYC, Intel Xeon).", "r²SCAN response to a field in VASP, 4 runs (100 atoms): 1,481 to 2,895 s each on 16 vCPUs (AMD EPYC, Intel Xeon).", "r²SCAN+rVV10 force constants in VASP, 4 runs (100 atoms): 686 to 835 s each on 16 vCPUs (AMD EPYC, Intel Xeon).", "r²SCAN+rVV10 elastic constants in VASP, 6 runs (100 atoms): 632 to 1,692 s each on 16 vCPUs (AMD EPYC, Intel Xeon).", "HSE06 levels in VASP, 4 runs (100 atoms): 147 to 318 s each on 16 vCPUs (AMD EPYC).", "r²SCAN optical spectrum in VASP, 4 runs (100 atoms): 498 to 834 s each on 16 vCPUs (AMD EPYC, Intel Xeon)."]}